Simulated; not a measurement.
{"formula": "C5H3ClCuNS", "space_group": "P2_1/c", "property": "surface energy and band edges", "of": {"face": "(1 0 0)", "termination": "Cl, with H at 0.27 Å beneath it as cut"}, "method": {"name": "r²SCAN+rVV10 on a slab, with HSE06 for the band edges that are marked so", "program": "dft", "known_error": "In our tests on ten faces, ionisation energies were on average 0.4 eV off in HSE06 and 0.8 in r²SCAN, and up to 1.1 and 1.7 too low (MgO), and seven faces' affinities 0.3 and 0.4 eV off on average, and up to 0.9 and 1.2; the surface energy is untested."}, "notes": ["Layers, chains or molecules can stay where the learned potential left them, with forces under the limit, so the outer atoms' moves are unsure.", "The cut breaks no bond between nearest neighbours.", "The slab is bare and stoichiometric. A learned potential (PET-OMat) chose its cut and starting positions, from which r²SCAN+rVV10 relaxed it, with its middle held. A reconstruction may have been missed.", "The remaining notes are on the crystal's structure and ground state.", "r²SCAN+rVV10 puts Cu's and Ag's filled d levels too high, so such a compound's gap is typically 0.6 to 1.1 eV too narrow, and can close."], "structure": {"cell": {"a": 13.53, "b": 5.855, "c": 7.227, "beta": 98.77}, "sites": [["Cu", "4e", 0.0241, 0.1957, 0.0789], ["C", "4e", 0.167, 0.6451, 0.7302], ["C", "4e", 0.2385, 0.2098, 0.1889], ["C", "4e", 0.2567, 0.7192, 0.8364], ["C", "4e", 0.3296, 0.1399, 0.2854], ["C", "4e", 0.3392, 0.5777, 0.8643], ["N", "4e", 0.158, 0.0722, 0.1641], ["H", "4e", 0.2277, 0.1199, 0.6308], ["H", "4e", 0.261, 0.6102, 0.3945], ["H", "4e", 0.4092, 0.634, 0.9442], ["S", "4e", 0.0658, 0.6677, 0.1784], ["Cl", "4e", 0.4297, 0.1718, 0.8126]], "relaxed_in": "r²SCAN+rVV10", "starting_structure": "a measured one from the Crystallography Open Database", "slab": {"atoms": 96, "thickness_A": 26.7, "surface_cell": {"a": 5.85, "b": 7.23, "gamma": 90.0}}}, "values": {"surface_energy_J_per_m2": 0.13, "cleavage_energy_meV_per_A2": 16.4, "ionisation_energy_eV": 3.91, "electron_affinity_eV": 2.51, "ionisation_energy_hse06_eV": 4.34, "electron_affinity_hse06_eV": 2.08, "gap_at_face_eV": 1.4, "tensile_surface_stress_averaged_over_directions_N_per_m": 0.0, "outer_atoms_move_out_from_slab_middle_A": {"Cl": 0.03}}, "ground_state": {"method": "r²SCAN+rVV10", "program": "dft", "energy_above_hull_meV_per_atom": 314, "magnetic_order": "none"}, "notes_on_the_results": {"notes": ["The remaining notes are on the crystal's structure and ground state.", "Its volume ends 6% smaller than in the measured structure from which it began. The calculation leaves out thermal and zero-point expansion."]}, "run_times": {"this_property": ["The learned potential PET-OMat, first guess at the structure, which DFT may not use (48 atoms): 23 s on 4 vCPUs (AMD EPYC).", "The learned potential PET-OMat, screening and relaxations of candidate slabs, 4 runs: from 4.8 min (at most 128 atoms, 1 face) to 15 min (at most 128 atoms, 6 faces) on 16 vCPUs, summing to 37 min.", "r²SCAN+rVV10 relaxation in a fixed cell, 6 runs (cell with vacuum): from 15 s (96 atoms, 9 k-points, 4 steps) to 1.8 min (144 atoms, 6 k-points, 7 steps) on 16 vCPUs, summing to 6.9 min.", "r²SCAN+rVV10 single point, 12 runs: from 8 s (48 atoms, 12 k-points, cell with vacuum) to 1.7 min (144 atoms, 8 k-points, cell with vacuum) on 16 vCPUs, summing to 6.3 min.", "r²SCAN+rVV10 single point with band energies, 5 runs: from 5 s (48 atoms, 12 k-points, bands at 1 k-point) to 3.0 min (144 atoms, 8 k-points, bands at 18 k-points, cell with vacuum) on 16 vCPUs, summing to 7.0 min.", "HSE06 single point with band energies (48 atoms, 32 k-points, bands at 3 k-points): 44 s on 32 vCPUs (AMD EPYC).", "HSE06 single point, 3 runs (cell with vacuum): from 42 s (48 atoms, 6 k-points) to 92 s (96 atoms, 3 k-points) on 16 vCPUs (AMD EPYC), summing to 3.4 min.", "Together these used 17 vCPU-hours.", "These runs were for 3 cuts of its faces together."]}}